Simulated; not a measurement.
{"material": "amorphous SiO₂/largely crystalline HfO₂ with an oxide layer of 50% B and 50% Pa, at 3.6×10¹⁴ cations/cm²", "family": "thinner and thicker dipole layers between amorphous silica and largely crystalline hafnia", "design": {"dopant": "Pa", "codopant": "B", "share": 50, "cations": 4}, "added_cations_1e14_per_cm2": {"B": 1.81, "Pa": 1.81}, "method": "Learned potentials made this structure. NEP89 quenched the two films, and PET-MAD relaxed them, and then, with every mass set to 25 u, melted the middle of the stack at 5000 K, held it at 3200 K for 4.5 ps, cooled it to 1400 K in 9 ps and then to 100 K, and relaxed it. r²SCAN at 500 eV (PAW, Γ point, dipole correction) then relaxed it for up to 12 steps, towards 0.12 eV/Å. Atoms tagged 0 stayed where the potentials put them, and those tagged 2 moved as one body. The undoped stacks' and crystalline oxides' values were calculated beforehand in the DFT code, with the same PAW files. A threshold shift is the vacuum step of a blank, which is the same stack with a layer of HfO₂, less this stack's. The blank's layer has as many cations as this one. What HSE06 adds to the blank is taken from a blank with eight. No cell was tested for whether bonds still join the silica to the hafnia.", "check_against_measurements": "At this dose the method failed its check. With La, Al and Y, mean shifts from the blank were 0.165 V off, where predicting no shift gives 0.166, though the three came out in the measured order. From the stack with no layer, which wasn't the check's zero, they were 0.05 V off. The measured values were interpolated or scaled from other doses, and the other elements and quantities are unchecked at this one. No measured shift was compared for B. No measured shift was compared for Pa.", "limits": "There is no silicon channel, gate metal or fixed charge, and the layer was put at the interface by hand. The potentials have no explicit long-range electrostatics. PET-MAD's energies favour large dipoles more than r²SCAN's do, so it probably exaggerates differences between layers. The slab's free faces can set its gap. The melt's height is fixed by an assumed volume for each oxide, which the added thickness mostly repeats.", "note": "This is one small glass. Its step scatters from glass to glass by 0.6 to 1.2 V, depending on the layer, so only the mean of many is a prediction. A state's shares are as the DFT code divides it among the atoms, and another division would give other shares.", "zero_of_the_shifts": "The blank only adds HfO₂ to HfO₂, which should shift nothing, yet its vacuum step lies 0.21 ± 0.05 V from that of the stack with no layer, for an unknown cause. So the zero of these shifts is unsure by about that much, and those from the blank were mostly more negative than the measured ones.", "threshold_shift_of_all_cells_V": {"mean": -0.231, "standard_error": 0.065, "cells": 126, "mean_from_the_stack_with_no_layer": -0.014}, "r2SCAN": {"vacuum_step_hafnia_less_silica_eV": -1.506, "slab_gap_eV": 2.938, "highest_filled_state_shares": {"O": 0.93, "Si": 0.0, "Hf": 0.03, "B": 0.02, "Pa": 0.02}, "lowest_empty_state_shares": {"O": 0.09, "Si": 0.0, "Hf": 0.0, "B": 0.0, "Pa": 0.9}, "threshold_shift_V": 0.821, "largest_force_left_eV_per_angstrom": 0.044, "dopants": {"B": {"effective_coordination_number": 2.99, "oxygen_bond_angstrom": 1.379, "share_of_its_oxygens_on_Si": 0.17, "share_of_its_oxygens_on_Hf": 0.67}, "Pa": {"effective_coordination_number": 5.27, "oxygen_bond_angstrom": 2.186, "share_of_its_oxygens_on_Si": 0.6, "share_of_its_oxygens_on_Hf": 0.4}}, "Si_O_Si_bridges": 42, "oxygens_on_one_Si": 12, "O_O_bonds": 0}, "structure_from_the_learned_potentials": {"cell_angstrom": [10.5, 10.5, 28.0], "elements": "O O O Si O Si Si Si O O O O O O Si O Si Si O O O O O O Si O Si O O Si Si Si O Si O O O Si Si O O O O O O O O Si O O O Si O Si O O O O O O Si O Si O Si O Si O Si O Si O O O O O O O Hf O O O O O O Hf Hf Hf O Hf O Hf O O Hf O O O O O O O O O O Hf O O Hf O O O O Hf O Hf Hf O O O O Hf O Hf O O Hf O O O Hf Hf O O Hf Hf Hf Hf O Hf Hf O O Hf B O B O O O O O O O Pa Pa", "tags": "101000111111111001111000110001010101111100111011101011100000001001110000112112112122122211111222121211211222112211112222212112211111212222212221111111111111", "positions_angstrom": [[3.27, 0.247, 13.428], [4.009, 0.845, 5.837], [8.856, 2.515, 18.103], [4.506, 9.771, 5.952], [3.148, 3.468, 6.304], [2.521, 4.906, 6.901], [3.362, 5.779, 9.746], [9.17, 2.954, 9.377], [1.06, 9.495, 14.42], [0.885, 4.171, 12.383], [9.928, 2.14, 13.029], [0.388, 6.576, 14.529], [3.242, 7.405, 9.991], [7.399, 6.325, 10.679], [2.666, 9.737, 14.6], [4.399, 2.02, 8.197], [7.486, 9.611, 6.143], [4.865, 1.176, 9.56], [1.647, 1.591, 11.861], [3.727, 0.885, 10.68], [8.489, 7.898, 12.612], [7.993, 0.663, 6.002], [10.472, 0.589, 6.386], [8.596, 8.468, 5.729], [6.722, 6.57, 15.244], [8.902, 8.398, 10.097], [9.773, 7.464, 6.285], [3.448, 8.718, 5.241], [9.188, 4.302, 8.414], [2.756, 0.446, 11.874], [3.411, 1.947, 6.899], [6.891, 2.308, 11.388], [0.634, 7.739, 5.395], [0.457, 2.667, 11.856], [2.069, 1.305, 7.558], [2.293, 9.44, 11.55], [1.749, 6.877, 12.166], [8.722, 7.138, 11.178], [0.966, 5.569, 11.551], [8.129, 2.981, 10.588], [2.666, 6.396, 6.193], [0.243, 10.16, 8.782], [0.84, 7.975, 10.051], [5.814, 2.266, 10.201], [1.983, 5.14, 10.34], [9.349, 5.873, 6.212], [5.719, 8.058, 11.545], [2.107, 7.972, 10.998], [9.934, 6.036, 11.22], [8.902, 1.745, 8.28], [5.686, 10.239, 9.554], [9.834, 4.478, 6.926], [4.818, 5.572, 10.476], [6.126, 3.686, 13.997], [0.03, 2.769, 10.281], [1.863, 9.152, 7.081], [10.144, 7.732, 7.862], [6.03, 9.548, 5.37], [9.42, 3.087, 6.12], [0.948, 4.583, 7.075], [9.185, 1.55, 6.68], [3.348, 5.159, 8.258], [5.872, 6.839, 10.45], [7.209, 9.273, 7.706], [2.166, 7.961, 5.966], [4.56, 3.369, 14.359], [10.22, 8.654, 9.174], [6.344, 3.42, 12.422], [1.078, 0.036, 7.442], [4.611, 9.432, 7.55], [5.838, 8.989, 8.504], [5.655, 7.423, 8.893], [0.507, 4.365, 19.129], [8.271, 6.936, 15.531], [1.679, 4.403, 22.707], [9.592, 1.477, 15.33], [0.736, 7.948, 19.211], [4.118, 0.894, 22.757], [10.029, 1.009, 17.352], [8.075, 7.811, 18.347], [1.714, 2.656, 20.75], [7.148, 0.806, 12.006], [1.678, 0.903, 22.703], [6.93, 7.898, 22.708], [3.388, 8.283, 14.669], [5.555, 4.397, 21.234], [0.307, 4.4, 21.231], [8.223, 6.146, 22.331], [0.486, 0.761, 19.111], [6.946, 2.833, 18.566], [10.137, 4.457, 15.356], [6.81, 6.259, 18.58], [7.262, 2.78, 14.687], [4.12, 4.396, 22.758], [5.555, 0.895, 21.235], [9.368, 0.899, 22.759], [0.401, 9.664, 17.023], [1.716, 9.648, 20.749], [1.986, 4.95, 15.207], [9.371, 4.398, 22.757], [5.999, 7.878, 14.597], [5.576, 9.601, 17.099], [9.686, 2.651, 20.941], [5.985, 0.163, 14.439], [8.169, 0.086, 17.298], [8.222, 9.646, 22.333], [9.692, 9.651, 20.944], [4.438, 2.646, 20.944], [7.001, 9.424, 18.612], [5.829, 4.41, 19.128], [6.965, 6.148, 20.748], [9.69, 6.148, 20.938], [2.977, 4.636, 18.539], [2.774, 3.18, 15.174], [5.643, 7.91, 19.14], [9.875, 4.338, 17.334], [8.22, 2.648, 22.334], [4.44, 9.645, 20.941], [6.966, 9.642, 20.75], [6.93, 4.4, 22.704], [1.68, 7.897, 22.701], [4.5, 0.884, 17.374], [1.716, 6.145, 20.745], [1.76, 6.221, 18.588], [3.453, 2.576, 16.936], [4.44, 6.146, 20.941], [0.304, 0.902, 21.234], [5.886, 0.938, 19.091], [3.05, 0.771, 18.736], [6.171, 2.005, 16.878], [1.708, 9.566, 18.559], [2.141, 2.872, 18.656], [9.372, 7.896, 22.754], [2.935, 7.88, 17.745], [0.307, 7.897, 21.229], [5.558, 7.895, 21.234], [2.971, 6.145, 22.33], [2.97, 2.647, 22.333], [4.12, 7.895, 22.758], [7.447, 1.02, 15.47], [2.971, 9.644, 22.332], [6.964, 2.646, 20.751], [6.927, 0.897, 22.704], [4.403, 8.152, 16.341], [0.654, 5.312, 15.056], [7.958, 4.796, 17.783], [10.431, 1.928, 14.304], [6.45, 5.241, 14.399], [1.276, 2.068, 14.538], [0.802, 2.694, 17.175], [0.356, 6.112, 17.242], [8.404, 9.737, 14.565], [3.226, 10.283, 16.09], [5.815, 6.565, 16.681], [6.742, 9.354, 12.995], [9.899, 8.276, 15.104]]}, "structure_after_r2SCAN": {"cell_angstrom": [10.5, 10.5, 28.0], "elements": "O O O Si O Si Si Si O O O O O O Si O Si Si O O O O O O Si O Si O O Si Si Si O Si O O O Si Si O O O O O O O O Si O O O Si O Si O O O O O O Si O Si O Si O Si O Si O Si O O O O O O O Hf O O O O O O Hf Hf Hf O Hf O Hf O O Hf O O O O O O O O O O Hf O O Hf O O O O Hf O Hf Hf O O O O Hf O Hf O O Hf O O O Hf Hf O O Hf Hf Hf Hf O Hf Hf O O Hf B O B O O O O O O O Pa Pa", "tags": "101000111111111001111000110001010101111100111011101011100000001001110000112112112122122211111222121211211222112211112222212112211111212222212221111111111111", "positions_angstrom": [[3.185, 0.408, 13.447], [4.009, 0.845, 5.837], [8.801, 2.796, 17.878], [4.506, 9.771, 5.952], [3.148, 3.468, 6.304], [2.521, 4.906, 6.901], [3.313, 5.836, 9.706], [9.212, 2.964, 9.344], [0.962, 9.597, 14.383], [0.943, 4.207, 12.295], [9.92, 2.198, 12.836], [0.273, 6.821, 14.341], [3.164, 7.467, 9.849], [7.359, 6.28, 10.655], [2.548, 9.88, 14.566], [4.399, 2.02, 8.197], [7.486, 9.611, 6.143], [4.945, 1.215, 9.542], [1.659, 1.599, 11.72], [3.929, 1.071, 10.812], [8.368, 7.965, 12.498], [7.993, 0.663, 6.002], [10.472, 0.589, 6.386], [8.596, 8.468, 5.729], [6.635, 6.708, 15.058], [8.824, 8.368, 10.005], [9.773, 7.464, 6.285], [3.448, 8.718, 5.241], [9.188, 4.302, 8.414], [2.831, 0.532, 11.848], [3.411, 1.947, 6.899], [6.961, 2.396, 11.288], [0.634, 7.739, 5.395], [0.509, 2.716, 11.717], [2.069, 1.305, 7.558], [2.523, 9.49, 11.487], [1.833, 6.9, 12.107], [8.665, 7.139, 11.119], [0.963, 5.638, 11.5], [8.262, 3.074, 10.622], [2.666, 6.396, 6.193], [0.243, 10.16, 8.782], [0.762, 8.126, 10.192], [6.044, 2.265, 9.98], [1.899, 5.226, 10.233], [9.349, 5.873, 6.212], [5.707, 8.079, 11.506], [2.14, 8.042, 10.966], [9.917, 6.092, 11.239], [8.902, 1.745, 8.28], [5.664, 10.222, 9.568], [9.834, 4.478, 6.926], [4.731, 5.631, 10.503], [6.045, 3.84, 13.775], [0.125, 2.8, 10.142], [1.863, 9.152, 7.081], [10.144, 7.732, 7.862], [6.03, 9.548, 5.37], [9.42, 3.087, 6.12], [0.948, 4.583, 7.075], [9.185, 1.55, 6.68], [3.348, 5.159, 8.258], [5.843, 6.841, 10.444], [7.209, 9.273, 7.706], [2.166, 7.961, 5.966], [4.479, 3.532, 14.131], [10.189, 8.67, 9.168], [6.26, 3.524, 12.21], [1.078, 0.036, 7.442], [4.611, 9.432, 7.55], [5.838, 8.989, 8.504], [5.655, 7.423, 8.893], [0.428, 4.694, 18.874], [8.177, 7.047, 15.392], [1.649, 4.702, 22.466], [9.524, 1.644, 15.133], [0.708, 8.25, 18.977], [4.088, 1.193, 22.516], [9.974, 1.296, 17.156], [8.035, 8.092, 18.1], [1.684, 2.955, 20.509], [7.21, 0.917, 11.952], [1.648, 1.202, 22.462], [6.9, 8.196, 22.466], [3.326, 8.454, 14.598], [5.525, 4.696, 20.992], [0.277, 4.698, 20.99], [8.194, 6.445, 22.09], [0.498, 1.082, 18.872], [6.888, 3.118, 18.322], [10.067, 4.689, 15.139], [6.771, 6.524, 18.361], [7.192, 2.952, 14.475], [4.09, 4.695, 22.516], [5.525, 1.194, 20.993], [9.338, 1.198, 22.518], [0.296, 9.907, 16.889], [1.686, 9.946, 20.508], [1.906, 5.192, 14.98], [9.341, 4.697, 22.516], [5.936, 8.048, 14.459], [5.535, 9.872, 16.876], [9.657, 2.95, 20.7], [5.956, 0.281, 14.253], [8.122, 0.365, 17.136], [8.192, 9.944, 22.092], [9.662, 9.95, 20.702], [4.409, 2.944, 20.703], [6.959, 9.704, 18.393], [5.777, 4.696, 18.897], [6.935, 6.447, 20.507], [9.66, 6.447, 20.697], [2.888, 4.904, 18.268], [2.68, 3.414, 14.922], [5.597, 8.183, 18.882], [9.806, 4.621, 17.105], [8.191, 2.947, 22.093], [4.41, 9.944, 20.7], [6.936, 9.941, 20.509], [6.9, 4.699, 22.463], [1.65, 8.195, 22.46], [4.45, 1.146, 17.173], [1.686, 6.443, 20.504], [1.675, 6.499, 18.352], [3.363, 2.798, 16.677], [4.41, 6.444, 20.7], [0.274, 1.2, 20.993], [5.838, 1.223, 18.863], [3.045, 1.081, 18.574], [6.116, 2.251, 16.65], [1.72, 9.848, 18.328], [2.086, 3.126, 18.408], [9.342, 8.195, 22.512], [2.903, 8.09, 17.588], [0.277, 8.196, 20.988], [5.528, 8.194, 20.993], [2.941, 6.444, 22.088], [2.94, 2.946, 22.091], [4.09, 8.194, 22.516], [7.386, 1.189, 15.265], [2.942, 9.943, 22.09], [6.934, 2.945, 20.51], [6.897, 1.195, 22.463], [4.407, 8.342, 16.211], [0.575, 5.551, 14.824], [7.896, 5.049, 17.569], [10.39, 2.042, 14.119], [6.347, 5.404, 14.178], [1.221, 2.206, 14.39], [0.724, 2.98, 16.946], [0.223, 6.485, 16.982], [8.36, 9.796, 14.501], [3.055, 10.431, 16.079], [5.733, 6.7, 16.496], [6.776, 9.445, 12.864], [9.85, 8.404, 15.263]]}, "run_times": ["melt and quench of 2 cells with the learned potential PET-MAD, 64 runs (156 atoms): 2,902 to 4,770 s each on 4 vCPUs (AMD EPYC).", "r²SCAN relaxation, 127 runs (156 atoms): 248 to 3,036 s each on 16 vCPUs (AMD EPYC, Intel Xeon).", "HSE06 single point, 4 runs (156 atoms): 382 to 562 s each on 16 vCPUs (AMD EPYC)."]}